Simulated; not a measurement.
{"fragment": "Cu(dmap)2", "formula": "CuC10H24N2O2", "covered_by": "CH3*, 10 in the cell, or 5.5 a nm²", "abbreviations": {"dmap": "1-dimethylamino-2-propoxide, C5H12NO"}, "face": "θ-CuAl₂(001)", "about": "Part of a network of reactions for the thermal atomic layer deposition of CuAl2 on itself. The slab was cut from the crystal at rev-vdW-DF2's lattice (a = 6.044, c = 4.870 Å), and is 7.1 Å thick, with its lowest 55% of atoms held and Al outermost. In rev-vdW-DF2 it had the lowest surface energy of 29 endings of 9 low-index faces that aren't polar, each in its smallest cell, at chemical potentials midway between those of the film's equilibria with its two neighbouring solids. In rev-vdW-DF2's tests of this slab with Cl, CO and an adatom, a finer k-mesh than the energies' moved an energy of adsorption by up to 0.07 eV (5.8%), a wider cell (where the site was the same) by 0.02 eV (1.8%), and more held layers by 0.10 eV (8.0%), where the percentages are of those energies' mean size. The film is taken to be this form of the crystal, though it may grow in another, or be amorphous.", "method": "Plane-wave PAW DFT in our DFT code. rev-vdW-DF2 made the structures and vibrations, from starts that learned potentials proposed, and r²SCAN+rVV10, optB88-vdW and RPBE are single points on those structures. optB88-vdW is close kin to rev-vdW-DF2, so their agreement shows little. RPBE has no dispersion, so it binds large fragments too weakly, to the slab and to each other. A star marks what is adsorbed. Energies are electronic, with no zero-point energy unless they say so. PET-MAD ran with D3 dispersion. The slab is Al80Cu30, with its lowest 60 atoms held, in a cell of 1.83 nm² by 27.5 Å, with a dipole correction. Its k-mesh is 2×2 shifted for structures and 3×3 for energies, which are extrapolated from a Gaussian smearing of 0.2 eV. Each energy had a search for lower electronic states. rev-vdW-DF2's also tested for a magnet, and the other methods have spin only where it found one. In a bond or a structure the slab's atoms are marked (s) and the layer's (l), and z is from the slab's highest atom under the layer alone. Atoms count as bonded within 1.22 times the sum of their covalent radii plus 0.1 Å, and hollows of different stacking aren't told apart. Wavenumbers are with the slab held still, so by the reduced mass the stretch of a bond to one of its atoms is too low, by up to about half where that atom is much the lighter. The layer is held still too, so the stretch of a heavy atom's bond to one of its light atoms can be several times too low. The layer's copies are spectators, and whatever the equation names is added to them. Every structure has that same count, which stay whole on the slab but are arranged anew, and its energy is taken against the layer alone, as its own search arranged it, which needn't be the lowest way. What is added can squeeze the spectators into the rest of a small cell, which can cost more than on a wide face at this coverage. Only a metal atom that is added, bare or in a complex, may bond to spectators, and not if one of its ligands is their like. Any other bond to one counts as another species, and so as another step. Whether such a layer would form, or last at a process's temperature, isn't tested here.", "the_layer_alone_in_rev-vdW-DF2": {"copies_by_their_bonds": {"C to 1 Al": 10}, "it_rebuilds_the_face": "It moves atoms of the slab by up to about 0.9 Å."}, "known_errors": ["Against 9 binding energies of H, O and small molecules on Ru, Rh and Ir, derived from measurements, the mean absolute error was 0.33 eV (29% of the mean size) in rev-vdW-DF2, 0.49 (43%) in r²SCAN+rVV10, 0.33 (29%) in optB88-vdW and 0.29 (25%) in RPBE. In rev-vdW-DF2, all of them were too strong. RPBE's error is mostly that of NH₃ and two alkanes, which it binds too weakly or not at all. In rev-vdW-DF2, 7 differences between them of over 0.2 eV (0.61 on average) were 25% off, and 100% had the right sign. So rev-vdW-DF2 missed our pass mark (0.2 eV and 25%, with differences under 50% off and 85% right in sign). Trends between faces are barely tested. No measured case had a halogen, a precursor or a large ligand, or was on Mo or a compound.", "In all 26 whole reactions that were checked against tabulated enthalpies (of metal halides, carbonyls and RuO₄), all four methods put the way from the gaseous precursor to the film too far uphill, by a mean 1.6 to 1.9 eV a molecule (47% to 57% of the mean size). Their spread doesn't show this error, and how it's shared among the steps is unknown.", "That check is of clean faces. Among spectators only two values were checked, water's binding among O on Ru and CO's barrier to burning among O on Rh (with 0.44 of a layer, against the measured 0.5), and the mean absolute error was 0.18 eV (20% of the mean size) in rev-vdW-DF2, 0.33 (37%) in r²SCAN+rVV10, 0.18 (21%) in optB88-vdW and 0.27 (30%) in RPBE. These are too few for a pass.", "A lower arrangement may exist. A fragment that is no step's reactant has seldom had such a start.", "Of 161 random states and tops on covered faces, a search twice as long from another seed found one lower by over 0.1 eV for 29 (18%), by 1.12 eV at most, and only a higher one for 25. It found one for 1 of the 2 that had none.", "In 14 random cases with no spin in the narrower cells, VASP's r²SCAN+rVV10 gave the saddles' heights over their two ends within 0.008 eV of this program's on average (1.0% of their mean size), and 0.04 eV at worst."], "search": "The learned potential PET-MAD relaxed 56 starts, and then 32 changes to the lowest. The starts brought the free molecule down onto the layer or into a hole in it, or took its poses from the clean face, so a lower form may lie behind a barrier. One more had DFT's state on the clean face, held while the spectators settled. Some were set aside, as it broke up (2 starts); one of the slab's atoms left its site (1 start). Another learned potential relaxed the lowest again. DFT relaxed 5 of the proposed structures.", "reaction": "Cu(dmap)2(g) → Cu(dmap)2*", "its_energy_eV": {"covered": {"rev-vdW-DF2": -3.63, "r²SCAN+rVV10": -3.8, "optB88-vdW": -3.96, "RPBE": -0.52, "range": "3.44 eV, 116% of their mean size (0.33 eV without RPBE)", "signs": "agree"}, "clean": {"rev-vdW-DF2": -4.84, "r²SCAN+rVV10": -5.05, "optB88-vdW": -5.02, "RPBE": -2.65}}, "rise_from_the_clean_face_eV": {"rev-vdW-DF2": 1.22, "r²SCAN+rVV10": 1.26, "optB88-vdW": 1.05, "RPBE": 2.12, "range": "1.07 eV, 76% of their mean size (0.21 eV without RPBE)", "signs": "agree"}, "entrance": "PET-MAD pressed the molecule through the layer onto the slab and lifted it off in several ways, and DFT relaxed only the highest point of the lowest one or two, with the height of its centre held and springs that keep its bonds from stretching far, which can raise it. A point whose layer then moved by over 0.8 Å is passed over, so the easiest way in may be lower. It lay 4.8 Å from the slab, and at -0.22 eV against the free molecule in rev-vdW-DF2. So no clear barrier over the gas was seen, but the potential may hide one further in. The layer moved by up to 0.3 Å in that relaxation, so a point further in may lie higher.", "in_rev-vdW-DF2": {"bonded": "Cu to 3 Al; O to 1 Al; O to 2 Al", "bonded_on_the_clean_face": "Cu to 4 Al and 1 Cu; O to 1 Al; N to 1 Al; O to 2 Al", "bonds_to_the_slab_Å": {"Cu1–Al(s)": [2.39, 2.45, 2.56], "O8–Al(s)": [1.82], "O27–Al(s)": [1.89, 1.91]}, "own_bonds_Å": {"C2–C6": 1.52, "Cu1–O8": 2.13, "C6–O8": 1.44, "C6–C9": 1.54, "C9–N12": 1.46, "N12–C13": 1.46, "N12–C17": 1.46, "C21–C25": 1.52, "C25–O27": 1.46, "C25–C28": 1.53, "Cu1–N31": 2.06, "C28–N31": 1.49, "N31–C32": 1.48, "N31–C36": 1.48}, "bader_charge_e": -2.19, "bader_charges_e": {"Cu1": -0.53, "C2": 0.01, "C6": 0.48, "O8": -1.31, "C9": 0.33, "N12": -0.95, "C13": 0.34, "C17": 0.33, "C21": 0.01, "C25": 0.45, "O27": -1.46, "C28": 0.29, "N31": -0.94, "C32": 0.29, "C36": 0.3}, "work_function_eV": {"the_layer_alone": 4.52, "with_it": 3.56}, "to_the_nearest_spectators_Å": ["H7–H(l) 2.04", "H23–H(l) 2.07", "H33–H(l) 2.10"], "structure_Å": "Cu1 0.00 0.00 1.38; C2 -1.73 -2.61 2.82; H3 -0.89 -2.21 3.41; H4 -2.19 -3.42 3.40; H5 -1.31 -3.06 1.90; C6 -2.72 -1.51 2.47; H7 -3.53 -1.93 1.85; O8 -2.05 -0.50 1.69; C9 -3.39 -0.86 3.70; H10 -2.69 -0.87 4.57; H11 -3.56 0.20 3.44; N12 -4.68 -1.42 4.07; C13 -5.40 -0.51 4.95; H14 -4.89 -0.36 5.93; H15 -6.41 -0.91 5.15; H16 -5.52 0.47 4.46; C17 -4.58 -2.73 4.70; H18 -4.15 -3.47 4.02; H19 -5.59 -3.08 4.97; H20 -3.96 -2.70 5.63; C21 1.47 4.62 2.53; H22 2.07 4.68 3.45; H23 0.46 5.00 2.74; H24 1.94 5.28 1.79; C25 1.40 3.20 2.02; H26 2.42 2.79 1.91; O27 0.78 3.22 0.70; C28 0.59 2.38 3.03; H29 -0.48 2.59 2.88; H30 0.87 2.76 4.03; N31 0.78 0.90 3.05; C32 2.22 0.56 3.21; H33 2.30 -0.51 3.42; H34 2.67 1.14 4.05; H35 2.77 0.77 2.29; C36 0.05 0.41 4.24; H37 0.44 0.88 5.16; H38 -1.02 0.65 4.13; H39 0.17 -0.68 4.32; Al(s) 0.31 1.72 -0.34; Al(s) -2.07 -0.25 -0.11; Al(s) 0.75 -1.09 -0.61; Al(s) 1.24 4.52 -0.62; H(l) -5.20 -3.09 1.94; H(l) 0.20 6.97 2.15; H(l) 2.93 -2.05 2.14"}, "doubts": ["Some of these results are doubtful; see the notes after them."], "notes_on_the_results": {"doubts": ["Cu(dmap)2*, with the layer, moves an atom of the slab by about 1.04 Å, so it doesn't simply lie on the face as that was cut.", "Cu(dmap)2* on the clean face is 0.27 eV higher in rev-vdW-DF2 in the lowest pose found with no bond past the usual limit."]}, "run_times": ["a search for a fragment's layers with the learned potential PET-MAD (210 atoms): 7,570 s on 16 vCPUs (AMD EPYC).", "anneals by molecular dynamics, and relaxations with a learned potential, and not DFT (150 atoms): 163 s on one shared H100.", "relaxations with a learned potential, and not DFT, 2 runs (150 to 189 atoms): 1 to 2 s each on one shared H100.", "rev-vdW-DF2 relaxation of a slab in our DFT code, 10 runs (150 to 189 atoms): 147 to 747 s each on 16 vCPUs (AMD EPYC, Intel Xeon).", "rev-vdW-DF2 single point on a slab in our DFT code, with a search for lower electronic states, 6 runs (150 to 189 atoms): 48 to 381 s each on 16 vCPUs (AMD EPYC, Intel Xeon).", "a search for a fragment's poses with the learned potential PET-MAD (149 atoms): 1,717 s on 16 vCPUs (AMD EPYC).", "a search for a fragment's poses among spectators with the learned potential PET-MAD (189 atoms): 2,027 s on 16 vCPUs (AMD EPYC).", "a search for spectators' places around a held fragment with the learned potential PET-MAD (189 atoms): 686 s on 16 vCPUs (Intel Xeon).", "r²SCAN+rVV10 single point on a slab in our DFT code, with a search for lower electronic states, 3 runs (150 to 189 atoms): 281 to 453 s each on 16 vCPUs (AMD EPYC, Intel Xeon).", "optB88-vdW single point on a slab in our DFT code, with a search for lower electronic states, 3 runs (150 to 189 atoms): 81 to 235 s each on 16 vCPUs (AMD EPYC, Intel Xeon).", "RPBE single point on a slab in our DFT code, with a search for lower electronic states, 3 runs (150 to 189 atoms): 63 to 161 s each on 16 vCPUs (AMD EPYC, Intel Xeon).", "rev-vdW-DF2 force constants of an adsorbate by finite differences in our DFT code, 7 runs (189 atoms): 840 to 3,310 s each on 16 vCPUs (AMD EPYC, Intel Xeon).", "rev-vdW-DF2 relaxation with a molecule's height held in our DFT code, with the learned potential PET-MAD choosing the steps, 2 runs (189 atoms): 734 to 1,106 s each on 16 vCPUs (AMD EPYC).", "rev-vdW-DF2 single point on a slab in our DFT code, with a search for lower electronic states (189 atoms): 561 s on 32 vCPUs (AMD EPYC).", "r²SCAN+rVV10 single point on a slab in our DFT code, with a search for lower electronic states (189 atoms): 896 s on 32 vCPUs (Intel Xeon).", "optB88-vdW single point on a slab in our DFT code, with a search for lower electronic states (189 atoms): 344 s on 32 vCPUs (AMD EPYC).", "RPBE single point on a slab in our DFT code, with a search for lower electronic states (189 atoms): 272 s on 32 vCPUs (AMD EPYC)."]}